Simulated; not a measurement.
{"formula": "CsBi4Te6", "space_group": "C2/m", "property": "relaxed structure and ground state", "method": {"name": "r²SCANh", "program": "dft", "in_general": "The crystal is relaxed with density functional theory in a plane-wave PAW code, using r²SCANh, a hybrid of r²SCAN with a tenth of exact exchange, with spin. DFT starts from a learned potential's guess (PET-MAD or PET-OMat) where that lies near the starting structure, and from the starting structure too where the guess goes far. A few collinear magnetic orders are tried wherever a moment survives, and the relaxation keeps the starting symmetry unless such an order lowers it. All this is at 0 K, for perfectly ordered crystals, without zero-point energy, spin–orbit coupling, a Hubbard U or long-range dispersion forces. Here r²SCAN relaxes each crystal first and searches its magnetic orders. r²SCANh then relaxes it again on a coarser k-mesh, and its energy is corrected to the usual mesh by the change that r²SCAN shows between the two. That leaves an error of about 2 meV per atom in an insulator, and up to 20 in a metal. Where both functionals give a crystal no moments and a gap of over 0.15 eV, and r²SCAN shows that the coarser mesh displaces its structure, that is corrected in the same way.", "caveats": ["Spin–orbit coupling, which is left out, may narrow or close this gap. In our tests on 266 insulators with bismuth, pooled over methods from PBE and r²SCAN to hybrids and G₀W₀, it took 0.45 eV off the gap in the median, and up to 1.7."]}, "values": {"volume_Å3_per_atom": 38.1, "density_g_per_cm3": 6.87, "formation_energy_eV_per_atom": -0.44, "band_gap_eV": 0.96, "least_direct_gap_eV": 0.96, "magnetic_order": "none"}, "structure": {"cell": {"a": 52.445, "b": 4.414, "c": 14.736, "beta": 100.58}, "sites": [["Cs", "4i", 0.0557, 0, 0.0164], ["Cs", "4i", 0.3126, 0, 0.9848], ["Bi", "4i", 0.0151, 0, 0.2982], ["Bi", "4i", 0.0409, 0, 0.6407], ["Bi", "4i", 0.1365, 0, 0.2584], ["Bi", "4i", 0.164, 0, 0.593], ["Bi", "4i", 0.2651, 0, 0.2463], ["Bi", "4i", 0.2872, 0, 0.5877], ["Bi", "4i", 0.3853, 0, 0.2225], ["Bi", "4i", 0.4102, 0, 0.5552], ["Te", "4i", 0.082, 0, 0.2962], ["Te", "4i", 0.1065, 0, 0.6025], ["Te", "4i", 0.124, 0, 0.9155], ["Te", "4i", 0.2036, 0, 0.2632], ["Te", "4i", 0.2251, 0, 0.5746], ["Te", "4i", 0.2392, 0, 0.8913], ["Te", "4i", 0.3241, 0, 0.2605], ["Te", "4i", 0.345, 0, 0.5679], ["Te", "4i", 0.376, 0, 0.8779], ["Te", "4i", 0.4417, 0, 0.2186], ["Te", "4i", 0.4655, 0, 0.5295], ["Te", "4i", 0.4912, 0, 0.8431]], "relaxed_in": "r²SCANh", "starting_structure": "a measured one from the Crystallography Open Database", "before_relaxation": {"space_group": "C2/m", "cell": {"a": 51.68, "b": 4.385, "c": 14.458, "beta": 101.48}, "sites": [["Cs", "4i", 0.0544, 0, 0.0091], ["Cs", "4i", 0.313, 0, 0.984], ["Bi", "4i", 0.015, 0, 0.2875], ["Bi", "4i", 0.0395, 0, 0.636], ["Bi", "4i", 0.1362, 0, 0.2502], ["Bi", "4i", 0.1627, 0, 0.5917], ["Bi", "4i", 0.2647, 0, 0.2411], ["Bi", "4i", 0.2876, 0, 0.5888], ["Bi", "4i", 0.3856, 0, 0.2222], ["Bi", "4i", 0.4115, 0, 0.5632], ["Te", "4i", 0.0799, 0, 0.2845], ["Te", "4i", 0.1043, 0, 0.6001], ["Te", "4i", 0.1235, 0, 0.921], ["Te", "4i", 0.202, 0, 0.2563], ["Te", "4i", 0.2249, 0, 0.5766], ["Te", "4i", 0.2396, 0, 0.9015], ["Te", "4i", 0.3245, 0, 0.2572], ["Te", "4i", 0.3467, 0, 0.5726], ["Te", "4i", 0.3772, 0, 0.891], ["Te", "4i", 0.4426, 0, 0.2194], ["Te", "4i", 0.4678, 0, 0.5388], ["Te", "4i", 0.4924, 0, 0.8594]]}}, "measured": ["Measured at an unlisted temperature: a = 51.680 Å, b = 4.385 Å, c = 14.458 Å and β = 101.48° (Lin et al., Dalton Transactions, 2016; COD 7039715). The relaxed volume is 4.4% larger. In the measured cell, the relaxed fractional coordinates put every atom within 0.24 Å of its measured place."], "notes_on_the_results": {"notes": ["Relaxed CsBi₄Te₆: space group C2/m, 44 atoms in the primitive cell, 38.10 Å³ per atom, 6.87 g/cm³", "Neighbours: Cs1 has 10 Te at 4.10 to 4.44 Å and 2 Cs at 4.41 Å. Cs2 has 9 Te at 3.84 to 4.22 Å. Bi1 has 5 Te (2 at 3.01, 2 at 3.38 and 1 at 3.51 Å) and 1 Bi at 3.23 Å. Bi2 has 5 Te (2 at 3.05, 2 at 3.31 and 1 at 3.59 Å) and 1 Bi at 3.23 Å. Bi3 has 6 Te (3 at 2.97 to 3.01 and 3 at 3.38 to 3.51 Å). Bi4 and Bi6 have 6 Te at 3.05 to 3.26 Å [BiTe₆ octahedron, angles 84 to 94°]. Bi5 and Bi8 have 6 Te at 2.98 to 3.46 Å [BiTe₆ octahedron, uneven bonds, angles 81 to 96°]. Bi7 has 6 Te (1 at 2.97, 2 at 2.98 and 3 at 3.36 Å). Te1 has 4 Bi (1 at 3.01, 2 at 3.08 and 1 at 3.51 Å) and 1 Cs at 4.10 Å. Te2, Te5 and Te8 have 6 Bi at 3.05 to 3.59 Å. Te3, Te6 and Te9 have 2 Bi at 2.97 to 2.98 Å (96° apart) and 3 Cs at 3.84 to 4.25 Å. Te4 has 4 Bi (2 at 3.09, 1 at 3.28 and 1 at 3.51 Å) and 2 Cs at 4.22 Å. Te7 has 4 Bi (1 at 3.06, 2 at 3.07 and 1 at 3.36 Å) and 1 Cs at 4.00 Å. Te10 has 3 Bi (1 at 2.97 and 2 at 3.05 Å) and 2 Cs at 4.13 Å. Te11 has 5 Bi (1 at 2.99, 2 at 3.31 and 2 at 3.38 Å). Te12 has 2 Bi at 3.01 Å (94° apart) and 4 Cs (2 at 4.13 and 2 at 4.44 Å).", "DFT ends in this structure both from the starting structure and from a learned potential's guess. Those two relaxations were in r²SCAN, from whose result r²SCANh went on.", "Formation energy: −0.440 eV per atom, from bcc Cs (space group Im-3m), rhombohedral Bi (space group R-3m) and trigonal Te (space group P3_121).", "Magnetism: no moments.", "r²SCAN had relaxed the crystal to 38.24 Å³ per atom.", "Band gap (r²SCANh): 0.96 eV, direct, at Γ. Spin–orbit coupling, which is left out, may narrow or close this gap. In our tests on 266 insulators with bismuth, pooled over methods from PBE and r²SCAN to hybrids and G₀W₀, it took 0.45 eV off the gap in the median, and up to 1.7. On this structure r²SCAN's gap is 0.64 eV, and direct."]}, "run_times": {"this_calculation": ["The learned potential PET-MAD, first guess at the structure, which DFT may not use (44 atoms): 12 s on 4 vCPUs (AMD EPYC).", "r²SCAN single point, 3 runs (44 atoms): from 27 s (10 k-points, spin-polarised) to 69 s (20 k-points, spin-polarised) on 16 vCPUs (AMD EPYC), summing to 2.6 min.", "r²SCAN single point (44 atoms, 5 k-points): 43 s on 4 vCPUs (Intel Xeon).", "r²SCAN relaxation, 3 runs (44 atoms): from 49 s (40 k-points, 2 steps) to 2.9 min (40 k-points, 7 steps) on 16 vCPUs (AMD EPYC), summing to 5.0 min.", "r²SCANh relaxation (44 atoms, 5 k-points, 6 steps): 2.5 min on 32 vCPUs (AMD EPYC).", "r²SCAN single point with band energies, 3 runs (44 atoms, 40 k-points): from 49 s (bands at 14 k-points) to 2.5 min (bands at 30 k-points) on 16 vCPUs, summing to 4.5 min.", "r²SCANh single point (44 atoms, 10 k-points): 90 s on 32 vCPUs (AMD EPYC).", "r²SCANh single point with band energies (44 atoms, 10 k-points, bands at 3 k-points): 2.8 min on 32 vCPUs (AMD EPYC).", "Together these used 6.9 vCPU-hours."]}}